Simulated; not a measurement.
{"formula": "SnS", "space_group": "P4/m", "property": "effective masses", "method": {"name": "r²SCAN+rVV10 without spin–orbit coupling or phonons, as the bare bands' conductivity masses, averaged over each edge's carriers at 300 K", "program": "The DFT code and BoltzTraP2 26.3.1", "known_error": "In our tests against HSE06 with spin–orbit coupling, r²SCAN's mean masses were 8% off for the electrons of 12 semiconductors and 13% off for the holes of nine, which were mostly too light."}, "notes": ["A carrier's mass is the harmonic mean over directions.", "The distance to the next band is the least at one k-point, among the states within 0.1 eV of the edge."], "caution": "The crystal's structure or ground state is in some doubt; see the notes after the results.", "values": {"electron_mass_mₑ": 0.89, "electron_masses_by_direction_mₑ": {"in the ab plane": 0.68, "along c": 2.3}, "electron_density_of_states_mass_mₑ": 1.3, "effective_density_of_conduction_states_at_300_K_per_cm3": 3.9e+19, "conduction_bottom_at": "Z", "distance_to_the_next_conduction_band_eV": 0.62, "hole_mass_mₑ": 2.1, "hole_masses_by_direction_mₑ": {"in the ab plane": 2.5, "along c": 1.6}, "hole_density_of_states_mass_mₑ": 3.2, "effective_density_of_valence_states_at_300_K_per_cm3": 1.4e+20, "valence_top_at": "Γ", "distance_to_the_next_valence_band_eV": 0.42}, "measured": ["Measured on SnS (orthorhombic, Pnma): electron mass 0.45 m_e (density-of-states).", "Measured on SnS (Pnma): electron mass 0.45 m_e (density-of-states, approximate).", "Measured on SnS (orthorhombic, Pnma): hole mass 0.95 m_e (density-of-states).", "Measured on SnS (orthorhombic, Pnma): hole mass 0.2 m_e (single crystal, in the basal plane, infrared free-carrier reflection)."], "structure": {"cell": {"a": 11.169, "c": 3.761}, "sites": [["Sn", "4j", 0.0726, 0.288, 0], ["Sn", "4k", 0.306, 0.59, 0.5], ["S", "4j", 0.176, 0.5045, 0], ["S", "4k", 0.1937, 0.7977, 0.5]], "relaxed_in": "r²SCAN+rVV10", "starting_structure": "a calculated one from the Alexandria database"}, "ground_state": {"method": "r²SCAN+rVV10", "program": "dft", "energy_above_hull_meV_per_atom": 124, "magnetic_order": "none"}, "notes_on_the_results": {"notes": ["The remaining notes are on the crystal's structure and ground state.", "The crystal lies 124 meV per atom above another structure of this formula, a measured one (COD 8104281) in space group Pnma.", "At its size, the gap in r²SCAN+rVV10 is typically 20 to 40% too narrow, by our tests, and can be under half the real one."]}, "run_times": {"this_property": ["r²SCAN+rVV10 single point with band energies, 5 runs (16 atoms, 72 k-points): from 11 s (bands at 21 k-points) to 56 s (bands at 320 k-points) on 16 vCPUs (Intel Xeon), summing to 2.6 min.", "r²SCAN+rVV10 single point with band energies (16 atoms, 72 k-points, bands at 2 k-points): 33 s on 4 vCPUs (Intel Xeon).", "BoltzTraP2, band interpolation and Boltzmann transport (16 atoms, 4 bands, 385 irreducible k-points): 2 s on 4 vCPUs (Intel Xeon).", "Together these used 44 vCPU-minutes."]}}